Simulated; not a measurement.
{"formula": "MnPdCu6", "space_group": "P-6m2", "property": "optical response and colour of a metal", "method": {"name": "r²SCAN", "program": "dft", "known_error": "In our tests on 21 metals, its reflectance near 633 nm missed the measured one by 4 percentage points in the median, but by 19 to 28 in copper, TiN and AuAl₂, and in an earlier test by 38 in VN."}, "notes": ["The spectrum is that of independent particles, without local fields or spin–orbit coupling. The free electrons' damping isn't calculated, but taken as 0.1 eV. The transitions between bands are smeared by 0.1 eV, and their lifetimes, which would smooth peaks and dips, are left out.", "A reflectance is a flat surface's at normal incidence, and the colour is that of its mirror reflection in daylight. They and ε are means over polarisations. The film is free-standing and has that mean ε, and the sunlight is AM1.5G. The sphere is far smaller than the wavelength, and a value for a range is a mean over photon energy.", "r²SCAN puts the filled d bands of Cu too high, so any transitions from them begin too low, in a true metal by some tenths of an eV. These are the figures of the magnetic order that is given, and can change much with that order. The plasma energy and colour can be far off if the moments are false.", "The lowest plasmon is taken as the first energy at which ε₁ rises through zero with an ε₂ under 2, or under 5 if that zero is sharp.", "The remaining notes are on the crystal's structure and ground state.", "r²SCAN can give a metal moments that are too large, or that the real one lacks, and can choose the wrong order."], "caution": "The crystal's structure or ground state is in some doubt; see the notes after the results.", "values": {"unscreened_plasma_energy_of_free_electrons_eV": 5.82, "least_unscreened_plasma_energy_over_polarisations_eV": 5.19, "polarisation_of_plasmon_and_onset": "along c", "lowest_plasmon_eV": null, "interband_onset_eV": null, "reflectance_percent": {"450 nm": 58, "550 nm": 61, "633 nm": 60, "650 nm": 60}, "permittivity_at_633_nm": {"ε1": -6.5, "ε2": 19}, "interband_ε2": {"0.5 eV": 91, "0.75 eV": 58, "1 eV": 28, "1.25 eV": 17, "1.5 eV": 16, "2 eV": 19, "3 eV": 10, "5 eV": 5.2}, "plasmonic_quality_−ε1/ε2_at_633_nm": 0.34, "colour_CIELAB": {"L*": 82, "a*": -1, "b*": 2, "C*": 2}, "sunlight_absorbed_by_an_opaque_piece_percent": 31, "daylight_through_a_10_nm_film_percent": 24, "width_of_hyperbolic_range_eV": 0.0, "absorption_of_a_small_sphere_in_water_um2_per_um3": {"400 to 700 nm": 18, "700 to 1350 nm": 5.0}, "mean_interband_ε2_from_800_to_2500_nm": 37}, "structure": {"cell": {"a": 5.209, "c": 4.216}, "sites": [["Mn", "1a", 0, 0, 0], ["Pd", "1d", "1/3", "2/3", 0.5], ["Cu", "3j", 0.5035, 0.4965, 0], ["Cu", "3k", 0.8301, 0.1699, 0.5]], "relaxed_in": "r²SCAN", "starting_structure": "a calculated one from the Alexandria database"}, "ground_state": {"method": "r²SCAN", "program": "dft", "energy_above_hull_meV_per_atom": 97, "magnetic_order": "ferromagnetic", "kind_of_order_is_decided_in_this_method": false}, "notes_on_the_results": {"notes": ["The free electrons' plasma energy is 5.82 eV (5.2 across c and 6.9 along c). The plasmon is given for light polarised along c, where the crystal conducts best. That polarisation's ε₁ first rises through zero at 9.31 eV, but with an ε₂ of 2.3 that is too damped to count as a plasmon. With such a loss a zero counts only if its width is under a fifth of its energy, and this one's width is more than that energy. That polarisation has no plasmon up to 24 eV.", "For light polarised along c, the ε₂ of the transitions between bands is already over 1 at 0.3 eV, the lowest energy that is looked at, so no onset is given.", "The absorption of a small sphere of it in water has no strong, clear peak between 0.5 and 5 eV, but rises to 96 μm² per μm³ by 5 eV. The sphere's plasmon needs ε₁ near −3.5 and a small ε₂.", "The remaining notes are on the crystal's structure and ground state.", "The magnetic order is undecided, since the lowest states are too close to rank with confidence.", "A non-collinear magnetic order, of which none was calculated, is likely to be lower."]}, "run_times": {"this_property": ["r²SCAN single point with independent-particle optics (8 atoms, 1,200 k-points, 121 bands, k·p interpolation between the k-points, spin-polarised): 2.0 min on 4 vCPUs (AMD EPYC)."]}}